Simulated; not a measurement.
{"formula": "In2(CN2)3", "space_group": "R-3c", "property": "point defect", "of": {"defect": "Sn on In's site"}, "method": {"name": "HSE06 supercell at one k-point, with the atoms held where r²SCAN left them after a search in PBEsol, and corrected for its size", "program": "VASP 6.6.1, with our DFT code for the band gap and the permittivities, and pydefect 0.10.1 for the correction"}, "notes": ["Charges from +1 to −1 were calculated, in a supercell of 66 atoms whose images lie 10.3 Å apart. There, at one mean-value k-point, away from Γ, VASP relaxed nine defect structures with PBEsol, and then, with r²SCAN, the best at each charge that the defect held. A relaxation stops, often at its first step in the second functional, once it is predicted to gain under 4 meV more in the first or 8 meV in the second, and that gain is counted. One that runs out of steps may have up to 50 meV left. The size correction (after Kumagai and Oba) uses a static permittivity of 6.3 to 14.2 by axis.", "Only the nearest neighbours are listed, so longer bonds may be left out.", "The remaining notes are on the crystal's structure and ground state.", "The gap in r²SCAN is typically 20 to 30% too narrow, by our tests."], "caution": "Some of these results are doubtful; see the notes after them.", "structure": {"cell": {"a": 6.094, "c": 28.914}, "sites": [["In", "12c", 0, 0, 0.1638], ["C", "18e", 0.303, 0, 0.25], ["N", "36f", 0.0047, 0.3987, 0.9574]], "relaxed_in": "r²SCAN", "starting_structure": "a calculated one from the Alexandria database"}, "values": {"host_band_gap_eV": 3.37, "stable_charges": null, "transition_levels": [{"charges": "+1/-1", "above_valence_band_eV": null, "below_conduction_band_eV": null}]}, "ground_state": {"method": "r²SCAN", "program": "our DFT code", "energy_above_hull_meV_per_atom": 0, "magnetic_order": "none"}, "notes_on_the_results": {"notes": ["VASP then ran HSE06 on four of the defect's structures and on the perfect cell, with the atoms held. Those are the states that were stable in r²SCAN or might become so, and the hybrid hasn't tested any other charge. The valence-band top is the perfect cell's highest level, moved by r²SCAN's step from its k-point to the true top, and the gap of 3.4 eV is HSE06's by our DFT code.", "As the Fermi level rises through the gap, the defect's charge seems to go from +1 to −1. (+1/−1) isn't settled: at a charge of 0, the study in r²SCAN, with self-interaction taken out, traps its electron, and the hybrid binds it less than that study does, and by under 0.6 eV if at all, on a structure from that study. Whatever that state's energy, the charges +1 and −1 cross 2.68 eV above the valence-band top and 0.69 eV below the conduction-band bottom, so the donor level is at least that deep. The charge of −1 may not be stable at all, since the state at a charge of 0 may lie lower.", "Counting from the valence-band top, the study from r²SCAN's energies, in the same gap, has (+1/0) at 2.39 eV; (0/−1) unsettled at 2.91 eV. That study's energy at a charge of 0 isn't plain r²SCAN's, whose self-interaction tends to spread a carrier. The trapped electron's energy is taken from its orbital, as calculated in the same structure without that carrier. Not all of that study's levels are settled.", "At a charge of +1, it has 6 N at 2.14 to 2.18 Å, where In had 6 N at 2.21 to 2.27 Å. At a charge of −1, it has 6 N at 2.35 to 2.58 Å, where In had 6 N at 2.21 to 2.27 Å.", "With self-interaction taken out, the study in r²SCAN traps an electron 0.98 eV from the conduction-band bottom, at a charge of 0. Methods can differ by half an eV or more on such a carrier, even on one structure.", "These further numbers aren't settled. A state at a charge of 0 isn't counted, since a carrier is bound less than in r²SCAN with its self-interaction taken out. If it is counted, then by HSE06's own states, at +1, 0 and −1, the metastable (+1/0) lies 0.49 eV below the conduction-band bottom.", "HSE06 often makes so wide a gap too narrow, by a few tenths of an eV or, in the widest, by over 2 eV, so levels may lie further from one edge or both than is given, and one just inside the true gap may be missed."], "on_the_method": {"known_error": "Twenty donors' levels were 0.13 eV from measured ones on average, but the eight deeper than 0.1 eV were 0.3 off and the worst 1.2."}}, "run_times": {"this_property": ["Our DFT code, r²SCAN single point (22 atoms, 32 k-points): 6 s on 4 vCPUs (Intel Xeon Platinum 8375C).", "Our DFT code, HSE06 single point with band energies (22 atoms, 32 k-points, bands at 1 k-point): 28 s on 16 vCPUs (AMD EPYC).", "Our DFT code, r²SCAN single point with band energies (22 atoms, 64 k-points, bands at 4 k-points): 2 s on one H100 GPU.", "Our DFT code, r²SCAN DFPT Γ-point phonons, permittivity and Born charges with their ground state (22 atoms, 49 k-points, further k-points of its own for the field's response): 2.1 min on 4 vCPUs (AMD EPYC).", "pydefect, finite-size charge corrections, 16 runs: 2 to 5 s each on 4 vCPUs, summing to 45 s.", "Its runs, timed or not, include those on the perfect crystal, and the semilocal search for the defect's structures."]}}